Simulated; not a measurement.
{"fragment": "AlH(CH3)I", "formula": "AlCH4I", "face": "γ-TiAl(110)", "about": "Part of a network of reactions for the thermal atomic layer deposition of TiAl on itself. The slab was cut from the crystal at rev-vdW-DF2's lattice (a = 2.808, c = 4.064 Å), and is 8.4 Å thick, with its lowest 57% of atoms held and Al outermost. Its indices are those of the usual four-atom cell, whose a is √2 times that one. In rev-vdW-DF2 it had the lowest surface energy, by only 1 to 3%, of 8 endings of 5 low-index faces that aren't polar, each in its smallest cell, at chemical potentials midway between those of the film's equilibria with its two neighbouring solids. In rev-vdW-DF2's tests of this slab with Cl, CO and an adatom, a finer k-mesh than the energies' moved an energy of adsorption by up to 0.02 eV (1.3%), a wider cell (where the site was the same) by 0.02 eV (1.4%), and more held layers by 0.09 eV (6.0%), where the percentages are of those energies' mean size. The film is taken to be this form of the crystal, though it may grow in another, or be amorphous. The clean slab has no moment in rev-vdW-DF2, but r²SCAN+rVV10 has a magnetic state that is 5 meV an atom lower, which isn't used.", "method": "Plane-wave PAW DFT. rev-vdW-DF2 made the structures and vibrations, from starts that learned potentials proposed, and r²SCAN+rVV10, optB88-vdW and RPBE are single points on those structures. optB88-vdW is close kin to rev-vdW-DF2, so their agreement shows little, and RPBE has no dispersion, so it binds large fragments too weakly. A star marks what is adsorbed. Each fragment is alone in its cell on a clean face, where a film that grows is crowded and rough. Energies are electronic, with no zero-point energy unless they say so. The slab is Al48Ti36, with its lowest 48 atoms held, in a cell of 1.37 nm² by 25 Å, with a dipole correction. Its k-mesh is 2×2 shifted for structures and 3×3 for energies, which are extrapolated from a Gaussian smearing of 0.2 eV. Each energy had a search for lower electronic states. rev-vdW-DF2's also tested for a magnet, and the other methods have spin only where it found one. Free molecules and solids were relaxed in rev-vdW-DF2 too, in cells and meshes of their own, and each method has one cutoff for them and the slab. Atoms count as bonded within 1.22 times the sum of their covalent radii plus 0.1 Å, and hollows of different stacking aren't told apart. Wavenumbers are with the slab held still, so by the reduced mass the stretch of a bond to one of its atoms is too low, by up to about half where that atom is much the lighter.", "search": "The learned potential PET-MAD relaxed 112 starts, which were made by docking it at random sites. It then tried 64 changes to the lowest. Another learned potential relaxed 144 more starts. DFT relaxed 5 of the proposed structures.", "known_errors": ["Against 9 binding energies of H, O and small molecules on Ru, Rh and Ir, derived from measurements, the mean absolute error was 0.33 eV (29% of the mean size) in rev-vdW-DF2, 0.49 (43%) in r²SCAN+rVV10, 0.33 (29%) in optB88-vdW and 0.29 (25%) in RPBE. In rev-vdW-DF2, all of them were too strong. RPBE's error is mostly that of NH₃ and two alkanes, which it binds too weakly or not at all. In rev-vdW-DF2, 7 differences between them of over 0.2 eV (0.61 on average) were 25% off, and 100% had the right sign. So rev-vdW-DF2 missed our pass mark (0.2 eV and 25%, with differences under 50% off and 85% right in sign). Trends between faces are barely tested. No measured case had a halogen, a precursor or a large ligand, or was on Mo or a compound.", "In all 26 whole reactions that were checked against tabulated enthalpies (of metal halides, carbonyls and RuO₄), all four methods put the way from the gaseous precursor to the film too far uphill, by a mean 1.6 to 1.9 eV a molecule (47% to 57% of the mean size). Their spread doesn't show this error, and how it's shared among the steps is unknown.", "A random 75 early fragments were searched again, about three times as hard and from another seed. In rev-vdW-DF2 that found a state over 0.1 eV lower (3% of a mean formation energy) in 6 of them, by at most 0.8 eV. The larger ones among them had had about 50 to 65 starts on PET-MAD, where later ones have 112."], "first_starts_that_became_something_else_on_PET-MAD": {"Al(CH3)I* + H*": 27, "Al(CH3)* + H* + I*": 7, "AlH(CH3)* + I*": 2, "AlHI* + CH3*": 1}, "adsorption_energy_eV": {"reaction": "AlH(CH3)I(g) → AlH(CH3)I*", "rev-vdW-DF2": -1.9, "r²SCAN+rVV10": -2.1, "optB88-vdW": -1.88, "RPBE": -1.24, "range": "0.86 eV, 48% of their mean size (0.22 eV without RPBE)", "signs": "agree"}, "formation_energy_eV": {"reaction": "Al(solid) + CH4(g) + HI(g) → AlH(CH3)I* + 0.5 H2(g)", "rev-vdW-DF2": -1.8, "r²SCAN+rVV10": -1.93, "optB88-vdW": -1.98, "RPBE": -1.14, "range": "0.84 eV, 49% of their mean size (0.18 eV without RPBE)", "signs": "agree"}, "desorption": {"about": "Whole, by detailed balance with an ideal gas, assuming that every collision sticks with no barrier, on 15 sites a nm². It may react sooner. The adsorbate's atoms vibrate harmonically on a rigid slab, with imaginary modes and those under 50 cm⁻¹ raised to that, which understates the entropy of what is loosely bound.", "°C": [200, 300, 400], "rev-vdW-DF2_zero_point_change_on_adsorbing_eV": 0.03, "free_energy_of_adsorption_at_10_Pa_eV": {"rev-vdW-DF2": [-0.52, -0.24, 0.03], "r²SCAN+rVV10": [-0.72, -0.44, -0.17], "optB88-vdW": [-0.5, -0.22, 0.05], "RPBE": [0.14, 0.42, 0.69]}, "log10_rate_constant_per_s": {"rev-vdW-DF2": [-1.7, 1.6, 4.0], "r²SCAN+rVV10": [-3.8, -0.1, 2.5], "optB88-vdW": [-1.5, 1.8, 4.1], "RPBE": [5.3, 7.4, 8.9], "range": [9.1, 7.5, 6.4], "range_without_RPBE": [2.3, 1.9, 1.6]}}, "in_rev-vdW-DF2": {"bonded": "Al to 4 Al and 1 Ti; H to 1 Al; I to 1 Al", "bonds_to_the_slab_Å": {"Al1–Al(s)": [2.66, 2.9, 2.95, 3.17], "Al1–Ti(s)": [2.79], "H6–Al(s)": [1.74], "I7–Al(s)": [2.77]}, "own_bonds_Å": {"Al1–C2": 1.98, "C2–H3": 1.1, "C2–H4": 1.1, "C2–H5": 1.1, "Al1–H6": 1.8, "Al1–I7": 2.84}, "bader_charge_e": -0.99, "bader_charges_e": {"Al1": 1.31, "C2": -0.69, "H3": 0.01, "H4": -0.01, "H5": -0.02, "H6": -0.87, "I7": -0.72}, "work_function_eV": {"clean": 4.29, "with_it": 4.6}, "d_band_centre_of_the_bonded_atoms_when_clean_eV": 1.13, "largest_move_of_a_slab_atom_Å": 0.2, "wavenumbers_cm-1": "20 40 81 89 110 146 154 181 226 544 599 636 651 1091 1167 1318 1385 1387 2912 2983 3009", "poses_and_their_eV_above_it_on_the_structures_mesh": [["Al to 4 Al and 1 Ti; H to 1 Al; I to 1 Al", 0.0], ["Al to 3 Al and 1 Ti; H to 1 Al; I to 1 Al", 0.01]], "structure_Å": "Al1 0.00 0.00 1.53; C2 -0.21 1.31 3.00; H3 -0.38 0.79 3.95; H4 0.70 1.92 3.09; H5 -1.05 2.00 2.82; H6 -1.39 -1.11 1.82; I7 1.93 -1.61 2.86; Ti(s) 0.20 0.21 -1.25; Al(s) -1.95 -1.21 0.18; Al(s) 2.26 -1.19 0.15; Al(s) -1.90 1.62 -0.05; Al(s) 2.24 1.64 -0.01"}, "doubts": ["Some of these results are doubtful; see the notes after them."], "notes_on_the_results": {"doubts": ["In DFT 1 of its 5 starts didn't stay whole, and the lowest of those became Al(CH3)* + H* + I*, so this minimum may be a high and short-lived one, whose energy is no guide to how strongly the face binds it."]}, "run_times": ["a search for a fragment's poses with the learned potential PET-MAD (91 atoms): 798 s on 16 vCPUs (AMD EPYC).", "relaxations with a learned potential, and not DFT (91 atoms): 17 s on one shared H100.", "rev-vdW-DF2 relaxation of a slab, 6 runs (84 to 91 atoms): 24 to 443 s each on 16 vCPUs (AMD EPYC, Intel Xeon).", "rev-vdW-DF2 single point on a slab, with a search for lower electronic states, 4 runs (84 to 91 atoms): 22 to 601 s each on 16 vCPUs (AMD EPYC, Intel Xeon).", "r²SCAN+rVV10 single point on a slab, with a search for lower electronic states, 2 runs (84 to 91 atoms): 85 to 119 s each on 16 vCPUs (AMD EPYC).", "optB88-vdW single point on a slab, with a search for lower electronic states, 2 runs (84 to 91 atoms): 35 to 171 s each on 16 vCPUs (AMD EPYC, Intel Xeon).", "RPBE single point on a slab, with a search for lower electronic states, 2 runs (84 to 91 atoms): 26 to 182 s each on 16 vCPUs (AMD EPYC, Intel Xeon).", "rev-vdW-DF2 force constants of an adsorbate by finite differences in the DFT code, 2 runs (91 atoms): 790 to 941 s each on 16 vCPUs (Intel Xeon)."]}